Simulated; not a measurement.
{"formula": "GaTe", "space_group": "R3m", "property": "infrared spectrum", "method": {"name": "r²SCAN+rVV10, from the harmonic vibrations at Γ and the Born charges, with the response to a field in r²SCAN", "program": "dft", "known_error": "In our tests of r²SCAN on 200 measured infrared and Raman lines of 41 crystals, half of the frequencies were within 1.6% and nine in ten within 7%, soft ones worst, but no intensity was compared with a measurement."}, "notes": ["By symmetry, the optical modes are 3A1 + 3E, seen in both Raman and infrared spectra.", "Only a few kinds of bond are examined in naming a mode's motion, so it may also stretch others.", "The lines are at their harmonic, transverse frequencies. Stability away from Γ wasn't calculated. Intensities are areas, averaged over directions and for a mole of the formula as it's written. A relative one has the largest as 100. Brackets give the direction of the field that is absorbed. Only the main shares of the kinetic energy are given.", "The values leave out spin–orbit coupling.", "The remaining notes are on the crystal's structure and ground state.", "Without spin–orbit coupling, a narrow gap in r²SCAN+rVV10 of a compound of Sb, Te, Hg or Tl can be too wide as well as too narrow."], "structure": {"cell": {"a": 4.071, "c": 25.381}, "sites": [["Ga", "3a", 0, 0, 0], ["Ga", "3a", 0, 0, 0.0956], ["Te", "3a", 0, 0, 0.2839], ["Te", "3a", 0, 0, 0.4785]], "relaxed_in": "r²SCAN+rVV10", "starting_structure": "a calculated one from the Alexandria database"}, "values": {"infrared_active_lines": 6, "strongest_line_cm-1": 181, "its_intensity_km_per_mol": 184, "total_intensity_km_per_mol": 201, "highest_polar_longitudinal_frequency_cm-1": 287, "lines": [{"frequency_cm-1": 47, "symmetry": "E (⊥ c)", "relative_intensity": 0, "raman_active": true, "kinetic_energy": "Te 65%, Ga 35%"}, {"frequency_cm-1": 103, "symmetry": "A1 (∥ c)", "relative_intensity": 0, "raman_active": true, "kinetic_energy": "Te 94%"}, {"frequency_cm-1": 176, "symmetry": "E (⊥ c)", "relative_intensity": 1, "raman_active": true, "kinetic_energy": "Ga 65%, Te 35%", "motion": "stretches Ga–Te"}, {"frequency_cm-1": 181, "symmetry": "E (⊥ c)", "relative_intensity": 100, "raman_active": true, "kinetic_energy": "Ga 65%, Te 35%", "motion": "stretches Ga–Te"}, {"frequency_cm-1": 197, "symmetry": "A1 (∥ c)", "relative_intensity": 8, "raman_active": true, "kinetic_energy": "Ga 65%, Te 35%"}, {"frequency_cm-1": 287, "symmetry": "A1 (∥ c)", "relative_intensity": 0, "raman_active": true, "kinetic_energy": "Ga 94%"}]}, "ground_state": {"method": "r²SCAN+rVV10", "program": "dft", "energy_above_hull_meV_per_atom": 0, "magnetic_order": "none"}, "notes_on_the_results": {"notes": ["The Born charges, as means over directions and each element's atoms, are 1.65 for Ga and −1.65 for Te. A line's dipole needn't follow from the mean Born charges, since their principal values run from 0.77 to 2.09 for Ga and from −2.10 to −0.76 for Te."]}, "run_times": {"this_property": ["r²SCAN+rVV10 finite-difference Γ-point phonons with their ground state (4 atoms, 242 k-points): 21 s on 16 vCPUs (AMD EPYC).", "r²SCAN DFPT permittivity and Born charges with their ground state (4 atoms, 242 k-points, 512-point k-mesh for the density and further k-points of its own for the field's response): 96 s on 4 vCPUs (AMD EPYC).", "Together these used 12 vCPU-minutes."]}}